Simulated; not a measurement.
{"formula": "Na2ScCrS4", "space_group": "P2/m", "property": "orbital make-up of the electronic states", "method": {"name": "r²SCAN, with Löwdin's projections of the states", "program": "our DFT code", "known_error": "In our tests on 61 crystals, our DFT code and VASP agreed within 0.05 eV on a centre and 1 point on a share nine times in ten, but another choice of orbitals often changes a share by 10 to 60% of itself, and typically moves a centre by 0.1 eV, or by 0.3 for an early metal's d and 0.7 for a metal's p."}, "notes": ["Our DFT code projects the states on free atoms' orbitals, made orthogonal by Löwdin's method, and our own script averages over energy, so counts and shares are approximate.", "A shell's centre is the mean energy of the middle 80% of its filled states, over all its element's atoms, and its marks are the means around their 10% and 90% points. Its count includes its share of the bonds, so a formally empty shell has one too.", "Energies are from the valence-band top, and states are counted down to −17 eV. A shell may have gaps between its marks, so its centre is a mean and needn't be a level. Weight in a distant band can pull a mark far out, and the centre too.", "The shares of the highest filled and the lowest empty state are means over any states that are degenerate with them. Those within 0.3 eV can differ, since a flatter band nearby can outweigh that state.", "The rest of the states lies in shells that aren't named, such as most elements' outer s, or in no orbital, as between the atoms. Most metals' empty p shells aren't projected on, so their neighbours' counts and shares take in part of that weight.", "The d shell of Sc is wide enough to take in part of the neighbours' states, so its weight in the filled states can be too high.", "The remaining notes are on the crystal's structure and ground state.", "r²SCAN can choose the wrong magnetic order, or give one to a crystal that really has none."], "caution": "The crystal's structure or ground state is in some doubt; see the notes after the results.", "structure": {"cell": {"a": 6.326, "b": 3.67, "c": 6.879, "beta": 108.04}, "sites": [["Na", "1a", 0, 0, 0], ["Na", "1e", 0.5, 0.5, 0], ["Sc", "1f", 0, 0.5, 0.5], ["Cr", "1g", 0.5, 0, 0.5], ["S", "2m", 0.2498, 0, 0.7141], ["S", "2n", 0.2775, 0.5, 0.2941]], "relaxed_in": "r²SCAN", "starting_structure": "a calculated one from the Alexandria database"}, "values": {"filled_shells": {"Sc 3d": {"electrons_per_atom": 1.6, "centre_eV": null, "lower_mark_eV": null, "upper_mark_eV": -1.2}, "Cr 3d": {"electrons_per_atom": 4.6, "centre_eV": -1.9, "lower_mark_eV": -4.5, "upper_mark_eV": -0.5}, "S 3p": {"electrons_per_atom": 4.9, "centre_eV": -2.26, "lower_mark_eV": -3.8, "upper_mark_eV": -0.7}}, "shares_within_0.3_eV_of_the_valence_band_top_percent": {"S 3p": 82, "Cr 3d": 15, "Sc 3d": 1, "the rest": 2}, "shares_within_0.3_eV_of_the_conduction_band_bottom_percent": {"Cr 3d": 53, "S 3p": 26, "Sc 3d": 9, "the rest": 12}, "shares_of_the_highest_filled_state_percent": {"S 3p": 99, "the rest": 1}, "shares_of_the_lowest_empty_state_percent": {"Cr 3d": 58, "S 3p": 20, "Sc 3d": 6, "the rest": 16}}, "ground_state": {"method": "r²SCAN", "program": "our DFT code", "energy_above_hull_meV_per_atom": 24, "magnetic_order": "antiferromagnetic"}, "notes_on_the_results": {"notes": ["Part of Sc 3d lies far down, among the s bands, which pull its lower mark down to −9.5 eV, and can pull its centre too, which comes out at −2.82 eV, so neither is given as a value.", "The remaining notes are on the crystal's structure and ground state.", "Without a U, the gap in r²SCAN of a compound with moments on an open d shell can be several times too narrow."]}, "run_times": {"this_property": ["Our DFT code, r²SCAN single point with density of states (16 atoms, 84 k-points, 630-point k-mesh for the density of states, spin-polarised): 44 s on 16 vCPUs (Intel Xeon)."]}}